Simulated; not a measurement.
{"formula": "Ga7S10", "space_group": "R32", "property": "Seebeck coefficient against doping and temperature", "of": {"carriers": "holes"}, "method": {"name": "Boltzmann equation at a constant relaxation time, on r²SCAN's bands with spin–orbit coupling", "program": "The DFT code and BoltzTraP2 26.3.1", "known_error": "In our only tests with gaps over 1 eV in r²SCAN, on three oxides and TiCoSb, whose gaps reach 2.2 eV, it fell short of all 14 measured coefficients, typically by a third. Our checks add no k-points between the lines that a note describes, so a value can occasionally be off by several times what they show, above all where many bands cross near an edge, as in a supercell."}, "notes": ["Each mass is that of one parabolic band with as many holes and the same conductivity or Seebeck coefficient.", "While one sign of carrier conducts, the coefficient depends on how the relaxation time changes with energy, and not on its length. The second set of values has scattering in proportion to the density of states, which in doped crystals missed measurements by more, nearly always falling short, and sometimes had the wrong sign.", "Doping only moves the Fermi level in the static crystal's bands, which is crude at 10²¹ per cm³. Phonon drag and polarons are left out, and whether the crystal can be so doped or so heated isn't calculated.", "The remaining notes are on the crystal's structure and ground state.", "The gap in r²SCAN is typically 20 to 30% too narrow, by our tests."], "caution": "Some of these results are doubtful; see the notes after them.", "structure": {"cell": {"a": 12.852, "c": 16.15}, "sites": [["Ga", "6c", 0, 0, 0.0759], ["Ga", "18f", 0.0073, 0.4177, 0.7498], ["Ga", "18f", 0.0781, 0.1937, 0.2732], ["S", "6c", 0, 0, 0.3257], ["S", "9d", 0.5796, 0, 0], ["S", "9e", 0.1835, 0, 0.5], ["S", "18f", 0.0322, 0.4632, 0.3889], ["S", "18f", 0.0638, 0.8754, 0.1338]], "relaxed_in": "r²SCAN", "starting_structure": "a guess, made by putting other elements into another crystal's structure, and relaxing or resizing it with learned potentials"}, "values": {"net_doping_per_cm3": [1e+18, 1e+19, 1e+20, 1e+21], "seebeck_coefficient_microvolt_per_K": {"300 K": [717, 518, 318, 107], "600 K": [767, 569, 370, 174], "900 K": [795, 597, 398, 198]}, "seebeck_coefficient_with_scattering_by_density_of_states_microvolt_per_K": {"300 K": [758, 560, 361, 158], "600 K": [819, 621, 422, 222], "900 K": [840, 641, 442, 238]}, "seebeck_coefficient_by_axis_microvolt_per_K": {"a": {"300 K": [719, 520, 319, 93], "600 K": [722, 524, 324, 106], "900 K": [737, 538, 339, 131]}, "c": {"300 K": [716, 518, 318, 109], "600 K": [773, 575, 376, 182], "900 K": [801, 602, 404, 204]}}, "conductivity_over_relaxation_time_1e18_per_ohm_m_s": {"300 K": [0.0038, 0.038, 0.38, 3.2], "600 K": [0.0032, 0.032, 0.32, 3.0], "900 K": [0.0032, 0.032, 0.32, 3.1]}, "conductivity_over_relaxation_time_by_axis_1e18_per_ohm_m_s": {"a": {"300 K": [0.00077, 0.0077, 0.076, 0.68], "600 K": [0.00055, 0.0055, 0.054, 0.44], "900 K": [0.00042, 0.0042, 0.041, 0.34]}, "c": {"300 K": [0.01, 0.1, 0.99, 8.3], "600 K": [0.0086, 0.086, 0.86, 8.2], "900 K": [0.0087, 0.087, 0.87, 8.8]}}, "fermi_level_below_the_valence_band_top_eV": {"300 K": [-0.18, -0.12, -0.06, 0.02], "600 K": [-0.38, -0.26, -0.14, 0.0], "900 K": [-0.59, -0.41, -0.23, -0.03]}, "conductivity_mass_in_electron_masses": {"300 K": [7.3, 7.3, 7.4, 8.7], "600 K": [8.7, 8.7, 8.8, 9.3], "900 K": [8.9, 8.9, 8.9, 8.9]}, "seebeck_mass_in_electron_masses": {"300 K": [5.6, 5.6, 5.5, 3.9], "600 K": [4.2, 4.2, 4.1, 3.8], "900 K": [3.5, 3.5, 3.4, 3.2]}, "highest_power_factor_over_relaxation_time_1e10_W_per_m_K2_s": {"300 K": 5.5, "600 K": 9.2, "900 K": 12}, "doping_at_that_power_factor_per_cm3": {"300 K": 4e+20, "600 K": 1e+21, "900 K": 1e+21}, "seebeck_coefficient_at_that_power_factor_microvolt_per_K": {"300 K": 198, "600 K": 174, "900 K": 198}, "gap_of_these_bands_eV": 2.68}, "ground_state": {"method": "r²SCAN", "program": "dft", "energy_above_hull_meV_per_atom": 5, "magnetic_order": "none"}, "notes_on_the_results": {"notes": ["The holes are so heavy that they may hop rather than move in bands, which the calculation assumes.", "The bands have a gap of 2.68 eV, against a gap of 2.69 eV without spin–orbit coupling.", "Within 0.3 eV of their top, the valence bands have maxima at the zone-boundary point k = (0, 0.5, 1) (one valley), at a point near k = (0, 0.54, 0.52) (one valley, in one spin–orbit branch, 0.09 eV lower), at the zone-boundary point k = (0, 0, 1.5) (one valley, in one spin–orbit branch, 0.10 eV lower) and at Γ (one valley, in one spin–orbit branch, 0.28 eV lower). Here k is in the reciprocal axes of the conventional cell. Valleys with a barrier of under 15 meV between them count as one. Where the coupling parts the spins, a valley that is named for a point may lie beside it. Where two bands cross, the interpolation can make the crossing look like a valley.", "The sums count the calculated bands' states within 1.2 eV of the band edges, with BoltzTraP2's limit on the Fermi function's argument (fd._FD_XMAX) set to 60. For the second set, our script finds the mean squared velocity at each energy in bins of 0.005 meV, on up to eight randomly shifted k-meshes.", "BoltzTraP2 interpolated the bands from 366 k-points that symmetry leaves distinct, and misses further points near the edges by about 1 meV. The crystal's lattice planes lie up to 9.2 Å apart, so each k-point near a band edge was put on a line of 12 across the zone, at right angles to those planes. As a check, the sums were repeated with lines of half as many, with other random shifts. That changes the given tables of Seebeck coefficients and conductivities by 2% or less, with a coefficient's size taken as at least 86 μV/K and at most 500.", "The values without an axis are for grains of all orientations side by side. It can conduct under 5% as well in the plane of a and b as it does at best, so the coefficient there is of little use.", "The highest power factor is sought among the dopings of 10¹⁷ to 10²¹ per cm³ that give the coefficient the carriers' own sign, and leave the Fermi level within 0.5 eV of the gap. At 600 and 900 K it is still rising at one of those limits."]}, "run_times": {"this_property": ["r²SCAN+SOC single point with band energies, 3 runs (34 atoms, 3×3×3 k-mesh): from 72 s (bands at 12 k-points) to 6.2 min (bands at 91 k-points) on 16 vCPUs, summing to 10 min.", "r²SCAN+SOC single point with band energies, 2 runs (34 atoms, 3×3×3 k-mesh, bands at 111 k-points): 6.6 to 19 min each on 16 vCPUs (Intel Xeon).", "BoltzTraP2, band interpolation and Boltzmann transport, 2 runs (34 atoms, 42 bands): 23 s (366 irreducible k-points) and 26 s (323 irreducible k-points) on 4 vCPUs (AMD EPYC).", "BoltzTraP2, band interpolation and search for valleys (34 atoms, 42 bands, 150 irreducible k-points): 4 s on 4 vCPUs (AMD EPYC).", "Together these used 9.6 vCPU-hours."]}}